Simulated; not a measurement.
{"formula": "Sr4Sn3O10", "space_group": "I4/mmm", "property": "surface energy and band edges", "of": {"face": "(1 0 2)", "termination": "SnO2, with SrO at 0.31 Å, SrO at 0.53 Å, SnO2 at 0.86 Å and SrO at 1.18 Å beneath it as cut"}, "method": {"name": "r²SCAN on a slab", "program": "dft", "known_error": "In our r²SCAN tests on ten faces, ionisation energies were 0.8 eV too low on average and up to 1.7 (MgO and ZnO), and seven faces' affinities 0.4 eV off on average and up to 1.2; the surface energy is untested."}, "notes": ["The band edges given are the crystal's own.", "The surface stress is rough: in our test on one face of a metal, it went from 0.8 to 1.9 N/m with the mesh and the thickness.", "The cut breaks 26.3 Sr–O (2.74 to 2.88 Å) and 6.6 Sn–O (2.03 to 2.05 Å) bonds per nm², for the two new faces together.", "The slab is bare and stoichiometric. A learned potential (PET-OMat) chose its cut and starting positions, from which r²SCAN relaxed it, with its middle held. A reconstruction may have been missed.", "The values leave out spin–orbit coupling.", "The remaining notes are on the crystal's structure and ground state.", "The gap in r²SCAN is typically 20 to 30% too narrow, by our tests."], "caution": "Some of these results are doubtful; see the notes after them.", "values": {"surface_energy_J_per_m2": 1.47, "ionisation_energy_eV": 5.33, "electron_affinity_eV": 2.66, "work_function_eV": 4.42, "gap_at_face_eV": 0.0, "tensile_surface_stress_averaged_over_directions_N_per_m": 0.3, "outer_atoms_move_out_from_slab_middle_A": {"Sn": -0.08, "O": {"least": -0.13, "greatest": 0.17}}}, "structure": {"cell": {"a": 4.063, "c": 28.78}, "sites": [["Sr", "4e", 0, 0, 0.2963], ["Sr", "4e", 0, 0, 0.4304], ["Sn", "2a", 0, 0, 0], ["Sn", "4e", 0, 0, 0.1416], ["O", "4c", 0, 0.5, 0], ["O", "4e", 0, 0, 0.0706], ["O", "4e", 0, 0, 0.2126], ["O", "8g", 0, 0.5, 0.14]], "relaxed_in": "r²SCAN", "starting_structure": "a calculated one from the Open Quantum Materials Database", "slab": {"atoms": 153, "thickness_A": 17.6, "surface_cell": {"a": 4.06, "b": 29.9, "gamma": 90.0}}}, "ground_state": {"method": "r²SCAN", "program": "dft", "energy_above_hull_meV_per_atom": 20, "magnetic_order": "none"}, "notes_on_the_results": {"notes": ["The face has states of its own at the Fermi level. Moments or a larger reconstruction could open a gap and lower the energy.", "A calculation of the band edges in HSE06 failed.", "The surface stress isn't converged with thickness: a thinner slab gives 0.5 N/m."]}, "run_times": {"this_property": ["The learned potential PET-OMat, first guess at the structure, which DFT may not use (17 atoms): 7 s on 4 vCPUs (Intel Xeon).", "The learned potential PET-OMat, screening and relaxations of candidate slabs, 4 runs: from 58 s (at most 128 atoms, 1 face) to 6.2 min (at most 128 atoms, 13 faces) on 16 vCPUs, summing to 12 min.", "r²SCAN relaxation in a fixed cell (17 atoms, 16 k-points, cell with vacuum, 4 steps): 12 s on 4 vCPUs (AMD EPYC).", "r²SCAN relaxation in a fixed cell, 6 runs (cell with vacuum): from 10 s (34 atoms, 16 k-points, 2 steps) to 8.3 min (153 atoms, 18 k-points, 9 steps) on 16 vCPUs (AMD EPYC), summing to 15 min.", "r²SCAN single point, 5 runs: from 5 s (17 atoms, 9 k-points, cell with vacuum) to 17 s (34 atoms, 25 k-points, cell with vacuum) on 4 vCPUs (AMD EPYC), summing to 51 s.", "r²SCAN single point, 7 runs: from 21 s (102 atoms, 3 k-points, cell with vacuum) to 4.5 min (153 atoms, 28 k-points, cell with vacuum) on 16 vCPUs (AMD EPYC), summing to 11 min.", "r²SCAN single point with band energies, 2 runs (cell with vacuum): 16 s (34 atoms, 25 k-points, bands at 23 k-points) and 2.8 min (153 atoms, 5 k-points, bands at 15 k-points) on 16 vCPUs (AMD EPYC).", "r²SCAN single point with band energies, 2 runs (17 atoms, bands at 1 k-point): 6 s (49 k-points) and 6 s (25 k-points) on 4 vCPUs (AMD EPYC).", "HSE06 single point with band energies (17 atoms, 49 k-points, bands at 1 k-point): 21 s on 16 vCPUs (AMD EPYC).", "HSE06 single point (17 atoms, 9 k-points, cell with vacuum): 25 s on 16 vCPUs (AMD EPYC).", "HSE06 single point (102 atoms, 3 k-points, cell with vacuum): 15 min on 32 vCPUs (AMD EPYC).", "HSE06 single point, unfinished (102 atoms, 5 k-points, cell with vacuum): 5.0 h on 32 vCPUs (AMD EPYC).", "Together these used 179 vCPU-hours.", "These runs were for 3 cuts of its faces together."]}}